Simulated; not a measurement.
{"formula": "NaSb", "space_group": "P2_1/c", "property": "the band gap in LAK, TASK, mTASK or HLE17, semilocal stand-ins for a hybrid", "method": {"name": "a meta-GGA made for gaps, starting from the crystal as relaxed in r²SCAN+rVV10", "program": "VASP 6.6.1", "settings": {"functional": "mTASK"}, "run_in": "mTASK", "in_general": "Each meta-GGA is self-consistent on the ground state's structure and magnetic order, without spin–orbit coupling. Against measured gaps, our mean signed errors for s–p semiconductors and for insulators over 4.5 eV were: TASK +0.1 and −0.5 eV, mTASK +0.4 and +0.5, LAK −0.2 and −2.4, HLE17 −0.3 and −1.7, and r²SCAN −0.6 and −2.5. All were low for oxides with empty d shells, and TASK averaged −0.7 in oxides and fluorides. VASP gives the levels, and our own scripts find the band edges. Any check in GPAW calls Libxc through a wrapper of our own for LAK and HLE17, and makes some of its PAW files afresh.", "caveats": ["Where Na or a heavier alkali is a main cation, and any other metal is Bi or of groups 1 and 2, mTASK can make a gap far too wide."]}, "notes": ["Where Na or a heavier alkali is a main cation, and any other metal is Bi or of groups 1 and 2, mTASK can make a gap far too wide. TASK gives CsK₂Sb 2.9 eV, and mTASK 3.4, for a measured 1.2 (as quoted by Aryal et al., 2025). In our 19 such crystals to which r²SCAN gives under 3.5 eV, TASK lay 1.1 eV over HSE06 on average, though HSE06 may itself be too low."], "values": {"band_gap_in_mTASK_in_eV": 1.43, "excess_of_the_least_direct_gap_over_the_band_gap_in_mTASK_in_eV": 0.05}, "structure": {"cell": {"a": 6.731, "b": 6.299, "c": 12.37, "beta": 117.12}, "sites": [["Na", "4e", 0.23, 0.0999, 0.3263], ["Na", "4e", 0.233, 0.6625, 0.5404], ["Sb", "4e", 0.2911, 0.1617, 0.6036], ["Sb", "4e", 0.3049, 0.598, 0.2966]], "relaxed_in": "r²SCAN+rVV10", "starting_structure": "a measured one from the Crystallography Open Database"}, "notes_on_the_results": {"notes": ["Band gap in mTASK, by VASP, on the structure that r²SCAN+rVV10 gave: 1.43 eV, indirect, from Γ to a point near k = (0.23, 0, −0.1). At their nearest, the two edges' k-points lie 0.22 Å⁻¹ apart. The least direct gap is 1.48 eV, at Γ. Here k is in the reciprocal axes of the conventional cell.", "Band gap in r²SCAN+rVV10 itself, by our DFT code in the ground state: 0.69 eV, indirect, from a point near k = (0.45, 0.39, 0.03) to a point near k = (0.26, 0, −0.06)."]}, "run_times": {"this_calculation": ["VASP, mTASK ground state and band-edge search (16 atoms, 48 k-points): 6.2 min on 16 vCPUs (AMD EPYC)."]}}